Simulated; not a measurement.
{"formula": "Nb2MoB2", "space_group": "P4/mbm", "property": "relaxed structure and formation energy", "method": {"name": "r²SCAN", "program": "dft", "known_error": "On alloys and other crystals with few anions or none in our tests, it missed measured formation enthalpies by 0.05 eV per atom and volumes by 1.5% on average. Its competing phases and elements may have used any of our builds. Put on one zero, their energies agreed within 0.13 meV per atom in nine of ten, but about one magnetic run in fifty ended in another state."}, "notes": ["A learned potential took the relaxation's first steps, and DFT finished it. No distortion of lower symmetry was looked for, except any that an order of spins or orbitals brings, so the crystal may be unstable against one.", "The hull is built from a list of measured and predicted phases of these elements, in the same method. Most of those were relaxed by a learned potential and then loosely by DFT, which in a few left the potential's cell as it was.", "In our tests the cohesive energies of 22 transition metals missed by 0.4 eV per atom on average, and a compound carries its elements' errors in proportion.", "The states at the Fermi level are averaged over about 0.1 eV.", "The formation energy is relative to bcc Nb, bcc Mo and α-rhombohedral B.", "Our list of phases has no other structure of this formula, so none was compared.", "The relaxed crystal is itself among the listed phases, one from the Materials Project."], "values": {"formation_energy_eV_per_atom": -0.719, "energy_above_hull_meV_per_atom": 0, "cohesive_energy_eV_per_atom": 6.89, "band_gap_eV": 0.0, "states_at_fermi_level_per_eV_per_atom": 0.26, "unenhanced_sommerfeld_coefficient_mJ_per_K2_per_mol_of_atoms": 0.62, "density_g_per_cm3": 8.25, "volume_Å3_per_atom": 12.22, "magnetic_order": "none", "dimensions_of_bonding": 3, "is_polar": false, "nearest_neighbours_Å": {"B–B": 1.87, "Nb–B": 2.44, "Mo–B": 2.48}, "neighbours": {"Nb": "6 B (4 at 2.44 and 2 at 2.46 Å), 4 Mo at 2.78 Å and 7 Nb (1 at 3.09, 4 at 3.17 and 2 at 3.28 Å)", "Mo": "4 B at 2.48 Å, 8 Nb at 2.78 Å and 2 Mo at 3.28 Å", "B": "1 B at 1.87 Å, 6 Nb (4 at 2.44 and 2 at 2.46 Å) and 2 Mo at 2.48 Å"}, "lowest_mixture_of_other_formulas": [{"formula": "NbB", "space_group": "Cmcm", "share_of_atoms": 0.8, "formation_energy_eV_per_atom": -0.851, "structure_is_from": "the Materials Project"}, {"formula": "Mo", "share_of_atoms": 0.2}], "energy_above_that_mixture_meV_per_atom": -39}, "structure": {"cell": {"a": 6.105, "c": 3.279}, "sites": [["Nb", "4g", 0.179, 0.679, 0], ["Mo", "2b", 0, 0, 0.5], ["B", "4h", 0.3918, 0.8918, 0.5]], "relaxed_in": "r²SCAN", "before_relaxation": {"source": "a calculated one from the Materials Project", "space_group": "P4/mbm", "cell": {"a": 6.126, "c": 3.292}, "sites": [["Nb", "4g", 0.1791, 0.6791, 0], ["Mo", "2b", 0, 0, 0.5], ["B", "4h", 0.3917, 0.8917, 0.5]]}}, "notes_on_the_results": {"notes": ["No lower state came from starting with parallel or opposed spins.", "Its electrons could fill whole bands, but these overlap the next by at least 0.76 eV."]}, "run_times": {"relaxation_and_ground_state": ["r²SCAN single point, 11 runs: from 4 s (10 atoms, 72 k-points, spin-polarised) to 18 s (20 atoms, 128 k-points, spin-polarised, light settings) on 4 vCPUs, summing to 1.7 min.", "r²SCAN single point, 2 runs (20 atoms, spin-polarised, light settings): 6 s (126 k-points) and 9 s (160 k-points) on 16 vCPUs (AMD EPYC).", "r²SCAN relaxation (10 atoms, 300 k-points, 5 steps): 14 s on 4 vCPUs (Intel Xeon).", "r²SCAN single point with band energies (10 atoms, 350 k-points, bands at 188 k-points): 5 s on 16 vCPUs (AMD EPYC).", "Together these used 13 vCPU-minutes."]}}